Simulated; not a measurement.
{"formula": "MnPt5Si", "space_group": "P4/mmm", "property": "orbital make-up of the electronic states", "method": {"name": "r²SCAN, with Löwdin's projections of the states", "program": "our DFT code", "known_error": "In our tests on 61 crystals, our DFT code and VASP agreed within 0.05 eV on a centre and 1 point on a share nine times in ten, but another choice of orbitals often changes a share by 10 to 60% of itself, and typically moves a centre by 0.1 eV, or by 0.3 for an early metal's d and 0.7 for a metal's p."}, "notes": ["Our DFT code projects the states on free atoms' orbitals, made orthogonal by Löwdin's method, and our own script averages over energy, so counts and shares are approximate.", "A shell's centre is the mean energy of the middle 80% of its filled states, over all its element's atoms, and its marks are the means around their 10% and 90% points. Its count includes its share of the bonds, so a formally empty shell has one too.", "Energies are from the Fermi level, and states are counted down to −12 eV, or −17 for Si 3p. A shell may have gaps between its marks, so its centre is a mean and needn't be a level. Weight in a distant band can pull a mark far out, and the centre too.", "Densities of states are of both spins, and are converged to about 5%, except beside narrow peaks and in dips. Those at the Fermi level are averaged over about 0.1 eV, so beside a steep edge they take in its tail.", "The rest of the states lies in shells that aren't named, such as most elements' outer s, or in no orbital, as between the atoms. Most metals' empty p shells aren't projected on, so their neighbours' counts and shares take in part of that weight.", "These states are calculated without spin–orbit coupling, which would split Pt 5d.", "The remaining notes are on the crystal's structure and ground state.", "r²SCAN can give a metal moments that are too large, or that the real one lacks, and can choose the wrong order."], "values": {"filled_shells": {"Mn 3d": {"electrons_per_atom": 5.5, "centre_eV": -2.85, "lower_mark_eV": -5.0, "upper_mark_eV": -1.0}, "Pt 5d": {"electrons_per_atom": 9.0, "centre_eV": -3.38, "lower_mark_eV": -5.9, "upper_mark_eV": -1.0}, "Si 3p": {"electrons_per_atom": 2.8, "centre_eV": -5.12, "lower_mark_eV": -7.5, "upper_mark_eV": -1.3}}, "states_at_the_fermi_level_per_eV_per_atom": 0.55, "mean_states_per_eV_per_atom_in_ranges_from_the_fermi_level": {"−1.5 to 0 eV": 0.99, "−0.3 to 0 eV": 0.63, "0 to 0.3 eV": 0.42, "0 to 1.5 eV": 0.25}, "shares_at_the_fermi_level_percent": {"Pt 5d": 71, "Mn 3d": 7, "Si 3p": 6, "the rest": 16}, "states_at_the_fermi_level_per_eV_per_atom_of_its_element": {"Mn 3d": 0.25, "Pt 5d": 0.55, "Si 3p": 0.23}}, "structure": {"cell": {"a": 3.907, "c": 6.986}, "sites": [["Mn", "1a", 0, 0, 0], ["Pt", "1c", 0.5, 0.5, 0], ["Pt", "4i", 0, 0.5, 0.2891], ["Si", "1d", 0.5, 0.5, 0.5]], "relaxed_in": "r²SCAN", "starting_structure": "a calculated one from the Alexandria database"}, "ground_state": {"method": "r²SCAN", "program": "our DFT code", "energy_above_hull_meV_per_atom": 6, "magnetic_order": "ferromagnetic"}, "notes_on_the_results": {"notes": ["Within 1.5 eV of the Fermi level the density of states, per eV and atom and averaged over about 0.1 eV, is highest (1.48) at the lower end of that range. Within 1.5 eV of the Fermi level it is lowest (0.12) at +0.95 eV."]}, "run_times": {"this_property": ["Our DFT code, r²SCAN single point with density of states (7 atoms, 405 k-points, 2,890-point k-mesh for the density of states, spin-polarised): 28 s on 16 vCPUs (AMD EPYC)."]}}